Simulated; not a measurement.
{"material": "β-AlIn₀.₂₅Ga₀.₇₅O₃/β-Al₀.₅Ga₁.₅O₃ on β-Ga₂O₃(010)", "family": "junctions of β-Ga₂O₃'s alloys", "design": {"substrate": "beta-Ga2O3", "face": "010", "first": "beta-AlIn0.25Ga0.75O3", "second": "beta-Al0.5Ga1.5O3"}, "junction": "β-AlIn₀.₂₅Ga₀.₇₅O₃/β-Al₀.₅Ga₁.₅O₃ on β-Ga₂O₃(010)", "structure": "β-gallia", "substrate": "β-Ga₂O₃", "face": "(010)", "method": {"program": "dft", "version": "0.2.0 for most permittivities and relaxations of superlattices", "settings": "PAW at 520 eV. Each layer is relaxed in r²SCAN as a strained bulk crystal. Its band edges are those of a dielectric-dependent hybrid, which is PBE0 with its share of exact exchange set once to the inverse of the layer's electronic permittivity in r²SCAN. r²SCAN adds the shifts from a finer k-mesh and from spin–orbit coupling. The potentials at the atoms of an r²SCAN superlattice line up the two layers, whose middles are held while the interfaces relax, and the barriers are the mean of its two interfaces'."}, "check_against_measurements": {"summary": "The barrier for electrons was compared with 10 measured junctions of β-(Al,Ga)₂O₃ on β-Ga₂O₃ (Bhuiyan et al., 2020, 2021 and 2023; Wakabayashi et al., 2018), each a valence offset from photoemission plus measured gaps, with up to 52% Al, which was rounded to eighths. Its mean error was 0.07 eV in a value and 0.12 eV in a change between two junctions, but nine of the ten come from one laboratory and are uncertain by 0.15 to 0.2 eV, and four are on (100), which isn't offered here since its calculated value depends by up to 0.2 eV on where the alloy's cell is cut. The barrier for holes, on which the type of alignment rests, failed its check, and the face's effect, alloys with In or more Al, other substrates and the gaps are unchecked.", "properties": {"barrier for electrons": {"bar": "met", "least_change_taken_as_resolved": "0.2 eV"}}, "failed": {"barrier for holes": "an error in a change of 0.133 eV, against a bar of 0.06 and 0.125 for predicting no change"}}, "warnings": "An alloy is one small ordered cell, the interfaces are undoped, and the atoms don't vibrate. Whether a layer could be grown, or would relax its strain, separate or take another structure, is untested.", "definitions": "The barrier for electrons is the second layer's conduction edge less the first's, and that for holes is the first's valence edge less the second's. Of the four methods, the last is the result, and the only one that the check against measurements speaks of. The substrate only sets the lattice in the plane. Strain is positive under tension, against a lattice that in an alloy is interpolated linearly between calculated ones.", "barriers_from_the_first_layer_into_the_second_eV": {"r²SCAN": {"electrons": -0.144, "holes": -0.019}, "HSE06": {"electrons": -0.101, "holes": -0.039}, "dielectric-dependent hybrid": {"electrons": -0.15, "holes": -0.143}, "that hybrid with spin–orbit coupling": {"electrons": -0.15, "holes": -0.142}}, "calculated_alignment": "straddling (type I)", "layers": [{"material": "β-AlIn₀.₂₅Ga₀.₇₅O₃", "is_an_ordered_model_of_an_alloy": true, "strains_along_the_cell_vectors_in_the_plane_percent": [0.73, 0.34], "principal_strains_in_the_plane_percent": [0.07, 0.84], "strain_along_the_growth_percent": -0.52, "mean_bonds_A": {"In–O": 2.131, "Al–O": 1.952, "Ga–O in tetrahedra": 1.841, "Al–O in tetrahedra": 1.796}, "electronic_permittivity_r2scan": 3.4, "share_of_exact_exchange": 0.294, "orbitals_of_the_edges_r2scan": {"valence": {"O 2p": 0.98, "Al 3p": 0.007}, "conduction": {"O 2s": 0.285, "O 2p": 0.092, "In 5s": 0.166, "Al 3s": 0.137, "Al 3p": 0.008, "Ga 4s": 0.296, "Ga 4p": 0.013}}, "gap_eV": {"r²SCAN": 3.441, "HSE06": 4.546, "dielectric-dependent hybrid": 5.732, "that hybrid with spin–orbit coupling": 5.733}, "structure_before_relaxing_A": {"symbols": ["O", "O", "O", "O", "O", "O", "O", "O", "O", "O", "O", "O", "In", "Al", "Al", "Al", "Ga", "Al", "Ga", "Ga"], "cell": [[5.809, 0.0, 0.0], [-2.925066, 11.899769, 0.0], [0.0, 0.0, 3.012804]], "positions": [[0.156354, 1.963462, 0.0], [2.764431, 2.05866, 0.0], [0.04208, 5.902285, 0.0], [2.841854, 5.997484, 0.0], [0.119503, 9.841109, 0.0], [2.72758, 9.936307, 0.0], [4.304387, 0.047599, 1.506402], [1.582036, 3.891225, 1.506402], [4.190113, 3.986423, 1.506402], [-1.306179, 7.913346, 1.506402], [1.301898, 8.008545, 1.506402], [-1.420453, 11.85217, 1.506402], [2.990452, 4.045922, 0.0], [-0.106518, 7.853848, 0.0], [1.356015, 1.903963, 1.506402], [1.527919, 9.995806, 1.506402], [4.354899, 1.070979, 0.0], [-1.470965, 10.82879, 0.0], [-0.008432, 4.878905, 1.506402], [2.892366, 7.020864, 1.506402]]}, "structure_after_relaxing_A": {"symbols": ["O", "O", "O", "O", "O", "O", "O", "O", "O", "O", "O", "O", "In", "Al", "Al", "Al", "Ga", "Al", "Ga", "Ga"], "cell": [[5.809, 0.0, 0.0], [-2.925066, 11.899769, 0.0], [0.0, 0.0, 3.005435]], "positions": [[0.178785, 1.755214, -0.0], [2.671347, 1.874483, 0.0], [0.100165, 6.05882, -0.0], [2.87577, 6.191707, -0.0], [0.088729, 9.864299, 0.0], [2.702485, 9.982857, 0.0], [4.273405, -0.05353, 1.502718], [1.440109, 3.761839, 1.502718], [4.373211, 3.946846, 1.502718], [-1.20286, 7.980113, 1.502718], [1.291338, 8.136985, 1.502718], [-1.465114, 11.731685, 1.502718], [2.954364, 4.066224, 0.0], [-0.051966, 7.949889, -0.0], [1.311528, 1.721195, 1.502718], [1.49962, 10.028781, 1.502718], [4.322254, 0.987859, 0.0], [-1.497701, 10.780213, 0.0], [0.039388, 4.991616, 1.502718], [2.934486, 7.240595, 1.502718]]}}, {"material": "β-Al₀.₅Ga₁.₅O₃", "is_an_ordered_model_of_an_alloy": true, "strains_along_the_cell_vectors_in_the_plane_percent": [0.83, 0.92], "principal_strains_in_the_plane_percent": [0.82, 0.96], "strain_along_the_growth_percent": -0.83, "mean_bonds_A": {"Al–O": 1.945, "Ga–O": 1.995, "Ga–O in tetrahedra": 1.848}, "electronic_permittivity_r2scan": 3.57, "share_of_exact_exchange": 0.28, "orbitals_of_the_edges_r2scan": {"valence": {"O 2p": 0.983, "Ga 4p": 0.006, "Ga 3d": 0.006}, "conduction": {"O 2s": 0.303, "O 2p": 0.046, "Al 3s": 0.075, "Ga 4s": 0.559, "Ga 4p": 0.016}}, "gap_eV": {"r²SCAN": 3.278, "HSE06": 4.406, "dielectric-dependent hybrid": 5.439, "that hybrid with spin–orbit coupling": 5.44}, "structure_before_relaxing_A": {"symbols": ["O", "O", "O", "O", "O", "O", "O", "O", "O", "O", "O", "O", "Al", "Al", "Ga", "Ga", "Ga", "Ga", "Ga", "Ga"], "cell": [[5.809, 0.0, 0.0], [-2.925066, 11.899769, 0.0], [0.0, 0.0, 2.991042]], "positions": [[0.156354, 1.963462, 0.0], [2.764431, 2.05866, 0.0], [0.04208, 5.902285, 0.0], [2.841854, 5.997484, 0.0], [0.119503, 9.841109, 0.0], [2.72758, 9.936307, 0.0], [4.304387, 0.047599, 1.495521], [1.582036, 3.891225, 1.495521], [4.190113, 3.986423, 1.495521], [-1.306179, 7.913346, 1.495521], [1.301898, 8.008545, 1.495521], [-1.420453, 11.85217, 1.495521], [2.990452, 4.045922, 0.0], [-0.106518, 7.853848, 0.0], [1.356015, 1.903963, 1.495521], [1.527919, 9.995806, 1.495521], [4.354899, 1.070979, 0.0], [-1.470965, 10.82879, 0.0], [-0.008432, 4.878905, 1.495521], [2.892366, 7.020864, 1.495521]]}, "structure_after_relaxing_A": {"symbols": ["O", "O", "O", "O", "O", "O", "O", "O", "O", "O", "O", "O", "Al", "Al", "Ga", "Ga", "Ga", "Ga", "Ga", "Ga"], "cell": [[5.809, 0.0, 0.0], [-2.925066, 11.899769, 0.0], [0.0, 0.0, 2.982012]], "positions": [[0.155898, 1.981749, 0.0], [2.794061, 2.137197, 0.0], [0.035914, 5.950538, 0.0], [2.84802, 5.949231, 0.0], [0.089873, 9.762572, 0.0], [2.728036, 9.91802, 0.0], [4.297626, 0.031885, 1.491006], [1.61184, 3.928555, 1.491006], [4.146273, 4.044425, 1.491006], [-1.262339, 7.855344, 1.491006], [1.272094, 7.971214, 1.491006], [-1.413692, 11.867884, 1.491006], [2.977465, 4.0897, 0.0], [-0.093531, 7.810069, 0.0], [1.386395, 1.920402, 1.491006], [1.497539, 9.979367, 1.491006], [4.353545, 1.100213, 0.0], [-1.469611, 10.799557, 0.0], [-0.017654, 4.879998, 1.491006], [2.901588, 7.019771, 1.491006]]}}], "superlattice": {"thicknesses_A": {"β-Al₀.₅Ga₁.₅O₃": 10.4, "β-AlIn₀.₂₅Ga₀.₇₅O₃": 10.5}, "atoms_held": [2, 5, 9, 12, 16, 19, 22, 25, 29, 32, 36, 39, 44, 47, 50, 53, 58, 61, 64, 67, 71, 74, 78, 81, 85, 88, 93, 96, 100, 103, 107, 110, 113, 116, 121, 124, 127, 130, 135, 138], "structure_before_relaxing_A": {"symbols": ["O", "O", "O", "O", "O", "O", "O", "O", "O", "O", "O", "O", "O", "O", "O", "O", "O", "O", "O", "O", "O", "O", "O", "O", "O", "O", "O", "O", "O", "O", "O", "O", "O", "O", "O", "O", "O", "O", "O", "O", "O", "O", "Al", "Al", "Al", "Al", "Al", "Al", "Al", "Ga", "Ga", "Ga", "Ga", "Ga", "Ga", "Ga", "Ga", "Ga", "Ga", "Ga", "Ga", "Ga", "Ga", "Ga", "Ga", "Ga", "Ga", "Ga", "Ga", "Ga", "O", "O", "O", "O", "O", "O", "O", "O", "O", "O", "O", "O", "O", "O", "O", "O", "O", "O", "O", "O", "O", "O", "O", "O", "O", "O", "O", "O", "O", "O", "O", "O", "O", "O", "O", "O", "O", "O", "O", "O", "O", "O", "In", "In", "In", "Al", "Al", "Al", "Al", "Al", "Al", "Al", "Al", "Al", "Al", "Al", "Ga", "Ga", "Ga", "Al", "Al", "Al", "Al", "Ga", "Ga", "Ga", "Ga", "Ga", "Ga", "Ga"], "cell": [[5.809, 0.0, 0.0], [-2.925066, 11.899769, 0.0], [0.0, 0.0, 20.956064]], "positions": [[0.155898, 1.981749, 0.0], [0.155898, 1.981749, 2.982012], [0.155898, 1.981749, 5.964024], [0.155898, 1.981749, 8.946036], [2.794061, 2.137197, 2.982012], [2.794061, 2.137197, 5.964024], [2.794061, 2.137197, 8.946036], [0.035914, 5.950538, 0.0], [0.035914, 5.950538, 2.982012], [0.035914, 5.950538, 5.964024], [0.035914, 5.950538, 8.946036], [2.84802, 5.949231, 2.982012], [2.84802, 5.949231, 5.964024], [2.84802, 5.949231, 8.946036], [0.089873, 9.762572, 0.0], [0.089873, 9.762572, 2.982012], [0.089873, 9.762572, 5.964024], [0.089873, 9.762572, 8.946036], [2.728036, 9.91802, 2.982012], [2.728036, 9.91802, 5.964024], [2.728036, 9.91802, 8.946036], [4.297626, 0.031885, 1.491006], [4.297626, 0.031885, 4.473018], [4.297626, 0.031885, 7.45503], [1.61184, 3.928555, 1.491006], [1.61184, 3.928555, 4.473018], [1.61184, 3.928555, 7.45503], [1.61184, 3.928555, 10.437042], [4.146273, 4.044425, 1.491006], [4.146273, 4.044425, 4.473018], [4.146273, 4.044425, 7.45503], [-1.262339, 7.855344, 1.491006], [-1.262339, 7.855344, 4.473018], [-1.262339, 7.855344, 7.45503], [-1.262339, 7.855344, 10.437042], [1.272094, 7.971214, 1.491006], [1.272094, 7.971214, 4.473018], [1.272094, 7.971214, 7.45503], [-1.413692, 11.867884, 1.491006], [-1.413692, 11.867884, 4.473018], [-1.413692, 11.867884, 7.45503], [-1.413692, 11.867884, 10.437042], [2.977465, 4.0897, 0.0], [2.977465, 4.0897, 2.982012], [2.977465, 4.0897, 5.964024], [2.977465, 4.0897, 8.946036], [-0.093531, 7.810069, 2.982012], [-0.093531, 7.810069, 5.964024], [-0.093531, 7.810069, 8.946036], [1.386395, 1.920402, 1.491006], [1.386395, 1.920402, 4.473018], [1.386395, 1.920402, 7.45503], [1.497539, 9.979367, 1.491006], [1.497539, 9.979367, 4.473018], [1.497539, 9.979367, 7.45503], [1.497539, 9.979367, 10.437042], [4.353545, 1.100213, 0.0], [4.353545, 1.100213, 2.982012], [4.353545, 1.100213, 5.964024], [4.353545, 1.100213, 8.946036], [-1.469611, 10.799557, 2.982012], [-1.469611, 10.799557, 5.964024], [-1.469611, 10.799557, 8.946036], [-0.017654, 4.879998, 1.491006], [-0.017654, 4.879998, 4.473018], [-0.017654, 4.879998, 7.45503], [2.901588, 7.019771, 1.491006], [2.901588, 7.019771, 4.473018], [2.901588, 7.019771, 7.45503], [2.901588, 7.019771, 10.437042], [0.178785, 1.755214, 11.939759], [0.178785, 1.755214, 14.945194], [0.178785, 1.755214, 17.950629], [2.671347, 1.874483, 11.939759], [2.671347, 1.874483, 14.945194], [2.671347, 1.874483, 17.950629], [2.671347, 1.874483, -0.0], [0.100165, 6.05882, 11.939759], [0.100165, 6.05882, 14.945194], [0.100165, 6.05882, 17.950629], [2.87577, 6.191707, 11.939759], [2.87577, 6.191707, 14.945194], [2.87577, 6.191707, 17.950629], [2.87577, 6.191707, -0.0], [0.088729, 9.864299, 11.939759], [0.088729, 9.864299, 14.945194], [0.088729, 9.864299, 17.950629], [2.702485, 9.982857, 11.939759], [2.702485, 9.982857, 14.945194], [2.702485, 9.982857, 17.950629], [2.702485, 9.982857, -0.0], [1.348339, 11.846239, 10.437042], [1.348339, 11.846239, 13.442477], [1.348339, 11.846239, 16.447912], [1.348339, 11.846239, 19.453347], [1.440109, 3.761839, 13.442477], [1.440109, 3.761839, 16.447912], [1.440109, 3.761839, 19.453347], [4.373211, 3.946846, 10.437042], [4.373211, 3.946846, 13.442477], [4.373211, 3.946846, 16.447912], [4.373211, 3.946846, 19.453347], [-1.20286, 7.980113, 13.442477], [-1.20286, 7.980113, 16.447912], [-1.20286, 7.980113, 19.453347], [1.291338, 8.136985, 10.437042], [1.291338, 8.136985, 13.442477], [1.291338, 8.136985, 16.447912], [1.291338, 8.136985, 19.453347], [-1.465114, 11.731685, 13.442477], [-1.465114, 11.731685, 16.447912], [-1.465114, 11.731685, 19.453347], [2.954364, 4.066224, 11.939759], [2.954364, 4.066224, 14.945194], [2.954364, 4.066224, 17.950629], [-0.051966, 7.949889, 11.939759], [-0.051966, 7.949889, 14.945194], [-0.051966, 7.949889, 17.950629], [-0.051966, 7.949889, -0.0], [1.311528, 1.721195, 10.437042], [1.311528, 1.721195, 13.442477], [1.311528, 1.721195, 16.447912], [1.311528, 1.721195, 19.453347], [1.49962, 10.028781, 13.442477], [1.49962, 10.028781, 16.447912], [1.49962, 10.028781, 19.453347], [4.322254, 0.987859, 11.939759], [4.322254, 0.987859, 14.945194], [4.322254, 0.987859, 17.950629], [-1.497701, 10.780213, 11.939759], [-1.497701, 10.780213, 14.945194], [-1.497701, 10.780213, 17.950629], [-1.497701, 10.780213, -0.0], [0.039388, 4.991616, 10.437042], [0.039388, 4.991616, 13.442477], [0.039388, 4.991616, 16.447912], [0.039388, 4.991616, 19.453347], [2.934486, 7.240595, 13.442477], [2.934486, 7.240595, 16.447912], [2.934486, 7.240595, 19.453347]]}, "structure_after_relaxing_A": {"symbols": ["O", "O", "O", "O", "O", "O", "O", "O", "O", "O", "O", "O", "O", "O", "O", "O", "O", "O", "O", "O", "O", "O", "O", "O", "O", "O", "O", "O", "O", "O", "O", "O", "O", "O", "O", "O", "O", "O", "O", "O", "O", "O", "Al", "Al", "Al", "Al", "Al", "Al", "Al", "Ga", "Ga", "Ga", "Ga", "Ga", "Ga", "Ga", "Ga", "Ga", "Ga", "Ga", "Ga", "Ga", "Ga", "Ga", "Ga", "Ga", "Ga", "Ga", "Ga", "Ga", "O", "O", "O", "O", "O", "O", "O", "O", "O", "O", "O", "O", "O", "O", "O", "O", "O", "O", "O", "O", "O", "O", "O", "O", "O", "O", "O", "O", "O", "O", "O", "O", "O", "O", "O", "O", "O", "O", "O", "O", "O", "O", "In", "In", "In", "Al", "Al", "Al", "Al", "Al", "Al", "Al", "Al", "Al", "Al", "Al", "Ga", "Ga", "Ga", "Al", "Al", "Al", "Al", "Ga", "Ga", "Ga", "Ga", "Ga", "Ga", "Ga"], "cell": [[5.809, 0.0, 0.0], [-2.925066, 11.899769, 0.0], [0.0, 0.0, 20.956064]], "positions": [[0.184176, 1.856585, -0.080534], [0.168535, 1.951463, 2.95657], [0.155898, 1.981749, 5.964024], [0.19996, 1.867672, 9.011323], [2.786733, 2.12551, 2.966379], [2.794061, 2.137197, 5.964024], [2.766271, 2.086344, 8.988155], [0.057101, 6.014824, 0.017309], [0.035402, 5.960693, 2.980933], [0.035914, 5.950538, 5.964024], [0.058615, 6.002355, 8.922042], [2.837169, 5.950991, 2.974637], [2.84802, 5.949231, 5.964024], [2.841315, 5.958687, 8.96602], [0.058752, 9.820066, -0.043784], [0.091411, 9.766752, 2.980061], [0.089873, 9.762572, 5.964024], [0.094991, 9.782379, 8.935466], [2.723294, 9.932016, 2.966749], [2.728036, 9.91802, 5.964024], [2.731684, 9.914053, 8.966666], [4.284213, 0.035076, 1.487123], [4.297626, 0.031885, 4.473018], [4.304653, 0.037725, 7.454174], [1.595849, 3.910802, 1.484343], [1.61184, 3.928555, 4.473018], [1.6044, 3.91783, 7.450783], [1.526564, 3.822021, 10.306043], [4.139, 4.04579, 1.518523], [4.146273, 4.044425, 4.473018], [4.146873, 4.038238, 7.425183], [-1.272893, 7.878613, 1.488953], [-1.262339, 7.855344, 4.473018], [-1.268883, 7.86176, 7.448429], [-1.2414, 7.91493, 10.426626], [1.278792, 8.007803, 1.466474], [1.272094, 7.971214, 4.473018], [1.275177, 7.982057, 7.453487], [-1.425946, 11.795162, 1.405118], [-1.413692, 11.867884, 4.473018], [-1.409556, 11.851225, 7.466354], [-1.441366, 11.818934, 10.520359], [2.949332, 4.062628, 0.060529], [2.967834, 4.08082, 2.993199], [2.977465, 4.0897, 5.964024], [2.956054, 4.061633, 8.878523], [-0.098151, 7.830771, 2.982497], [-0.093531, 7.810069, 5.964024], [-0.088415, 7.85864, 8.928086], [1.374836, 1.860211, 1.446789], [1.386395, 1.920402, 4.473018], [1.376299, 1.888266, 7.476214], [1.516765, 10.002552, 1.446977], [1.497539, 9.979367, 4.473018], [1.502908, 9.992597, 7.46388], [1.51415, 10.006223, 10.480972], [4.341045, 1.063985, -0.030909], [4.351127, 1.09461, 2.97884], [4.353545, 1.100213, 5.964024], [4.350348, 1.094044, 8.955457], [-1.466393, 10.806154, 2.958593], [-1.469611, 10.799557, 5.964024], [-1.469196, 10.808259, 8.982713], [-0.026112, 4.898059, 1.484522], [-0.017654, 4.879998, 4.473018], [-0.022895, 4.891662, 7.457788], [2.896651, 7.022411, 1.482607], [2.901588, 7.019771, 4.473018], [2.897652, 7.021987, 7.456334], [2.914357, 7.114858, 10.407404], [0.184782, 1.837172, 11.950369], [0.178785, 1.755214, 14.945194], [0.177675, 1.801998, 17.951684], [2.688772, 1.910952, 11.951009], [2.671347, 1.874483, 14.945194], [2.682294, 1.892167, 17.944981], [2.761956, 2.075372, -0.057471], [0.057811, 5.991671, 11.913044], [0.100165, 6.05882, 14.945194], [0.062713, 6.006049, 17.984144], [2.855838, 6.169971, 11.968297], [2.87577, 6.191707, 14.945194], [2.853376, 6.170847, 17.925401], [2.834284, 5.96649, -0.031272], [0.06469, 9.83696, 11.969616], [0.088729, 9.864299, 14.945194], [0.079202, 9.848494, 17.969889], [2.736587, 9.981152, 12.01439], [2.702485, 9.982857, 14.945194], [2.697194, 10.001092, 17.941313], [2.729231, 9.986105, -0.087877], [1.353462, 11.909566, 10.429786], [1.350568, 11.850798, 13.434853], [1.348339, 11.846239, 16.447912], [1.340986, 11.855095, 19.46233], [1.460384, 3.768003, 13.424614], [1.440109, 3.761839, 16.447912], [1.519928, 3.818404, 19.580878], [4.250314, 4.001243, 10.217631], [4.368057, 3.93587, 13.419575], [4.373211, 3.946846, 16.447912], [4.240653, 4.0095, 19.66792], [-1.200207, 7.957012, 13.442057], [-1.20286, 7.980113, 16.447912], [-1.240859, 7.915162, 19.463218], [1.271786, 8.030093, 10.450624], [1.284309, 8.12603, 13.447042], [1.291338, 8.136985, 16.447912], [1.288578, 8.09152, 19.450983], [-1.456696, 11.760951, 13.462881], [-1.465114, 11.731685, 16.447912], [-1.442367, 11.782598, 19.429889], [2.985058, 4.08014, 11.876076], [2.954364, 4.066224, 14.945194], [2.976969, 4.069906, 18.003676], [-0.074734, 7.89492, 11.92654], [-0.051966, 7.949889, 14.945194], [-0.068537, 7.911547, 17.971585], [-0.088978, 7.880754, 0.005609], [1.361409, 1.817556, 10.470848], [1.323704, 1.757505, 13.455622], [1.311528, 1.721195, 16.447912], [1.357003, 1.792466, 19.430572], [1.493574, 10.020386, 13.463417], [1.49962, 10.028781, 16.447912], [1.489861, 10.007587, 19.425513], [4.345619, 1.021876, 11.951699], [4.322254, 0.987859, 14.945194], [4.335294, 0.98703, 17.953284], [-1.482067, 10.801876, 11.978157], [-1.497701, 10.780213, 14.945194], [-1.497368, 10.787221, 17.950355], [-1.485081, 10.792001, -0.056833], [0.01427, 4.92223, 10.396331], [0.04337, 4.975128, 13.446494], [0.039388, 4.991616, 16.447912], [0.010213, 4.927189, 19.501236], [2.929413, 7.23914, 13.445774], [2.934486, 7.240595, 16.447912], [2.906897, 7.125936, 19.483896]]}}, "run_times": ["r²SCAN relaxation of a strained layer in the DFT code (20 atoms): 32 s on 16 vCPUs (AMD EPYC).", "r²SCAN bands and permittivity of a strained layer in the DFT code (20 atoms): 92 s on 16 vCPUs (AMD EPYC).", "r²SCAN, HSE06, dielectric-dependent hybrid and spin–orbit levels of a strained layer in the DFT code (20 atoms): 115 s on 16 vCPUs (Intel Xeon).", "r²SCAN relaxation of a strained layer in the DFT code (20 atoms): 44 s on 16 vCPUs (AMD EPYC).", "r²SCAN bands and permittivity of a strained layer in the DFT code (20 atoms): 293 s on 16 vCPUs (AMD EPYC).", "r²SCAN, HSE06, dielectric-dependent hybrid and spin–orbit levels of a strained layer in the DFT code (20 atoms): 68 s on 16 vCPUs (AMD EPYC).", "r²SCAN relaxation of the superlattice (140 atoms): 181 s on 16 vCPUs (Intel Xeon)."]}